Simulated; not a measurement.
{"formula": "Ga3Cm(BO3)4", "space_group": "R32", "property": "relaxed structure and formation energy", "method": {"name": "r²SCAN", "program": "dft", "known_error": "On compounds of Pa to Cm in our tests, with or without rVV10, it missed over 50 measured formation enthalpies by 0.07 to 0.08 eV per atom and 147 volumes by 2.2% on average."}, "notes": ["DFT took every step of the relaxation. No distortion of lower symmetry was looked for, except any that an order of spins or orbitals brings, so the crystal may be unstable against one.", "The values with spin–orbit coupling rest on a further run, with no atom moved and the spins started along c. All the others leave it out. With Pa to Cm we haven't tested the coupling's effect on the formation energy against measurement, and it can differ much between functionals and between programs.", "The hull is built from a list of measured and predicted phases of these elements, in the same method. Most of those were relaxed by a learned potential and then loosely by DFT, which in a few left the potential's cell as it was.", "In our tests the cohesive energies of Th to Cm missed by up to 1 eV per atom.", "The density takes Cm's mass number as 247.", "A label such as B1 counts that element's sites, in the structure's order.", "Our list of phases has no other structure of this formula, so none was compared.", "Nearly all the compounds of Cm from which the hull is built are copies of like elements' compounds, so a missing competing phase is likelier than usual.", "Curium has no stable isotope, so this crystal is radioactive.", "The gap in r²SCAN is typically 20 to 30% too narrow, by our tests.", "With spin–orbit coupling a gap in r²SCAN is usually too narrow, so it needn't be nearer the real one than the gap without.", "r²SCAN can choose the wrong magnetic order, or give one to a crystal that really has none."], "caution": "Some of these results are doubtful; see the notes after them.", "values": {"formation_energy_eV_per_atom": -2.56, "energy_above_hull_meV_per_atom": 6, "cohesive_energy_eV_per_atom": 6.12, "band_gap_eV": 4.38, "gap_is_direct": false, "least_direct_gap_eV": 4.67, "density_g_per_cm3": 5.88, "volume_Å3_per_atom": 9.76, "magnetic_order": "ferromagnetic", "kind_of_order_is_decided_in_this_method": false, "net_moment_μB_per_formula_unit": 7.0, "formation_energy_with_spin_orbit_eV_per_atom": -2.555, "band_gap_with_spin_orbit_eV": 3.77, "dimensions_of_bonding": 3, "is_polar": false, "nearest_neighbours_Å": {"B–O": 1.37, "Ga–O": 1.93, "Cm–O": 2.38}, "neighbours": {"Ga": "6 O (2 at 1.93, 2 at 2.00 and 2 at 2.01 Å) [GaO₆ octahedron, angles 77 to 99°]", "Cm": "6 O at 2.38 Å [distorted CmO₆ trigonal prism; 6 more O at 3.13 Å]", "B1 and B2": "3 O at 1.37 to 1.38 Å", "O1 and O2": "1 B at 1.38 Å and 2 Ga at 2.00 to 2.01 Å", "O3": "1 B at 1.37 Å, 1 Ga at 1.93 Å (B–O–Ga 134°) and 1 Cm at 2.38 Å"}, "shortest_distances_of_other_pairs_Å": {"Ga–Ga": 3.13, "Ga–Cm": 3.74}, "lowest_mixture_of_other_formulas": [{"formula": "CmB3O6", "space_group": "Pnma", "share_of_atoms": 0.5, "formation_energy_eV_per_atom": -2.915, "structure_is_by_analogy": true}, {"formula": "Ga2O3", "space_group": "C2/m", "share_of_atoms": 0.25, "formation_energy_eV_per_atom": -2.087, "structure_is_from": "the Materials Project"}, {"formula": "GaBO3", "space_group": "R-3c", "share_of_atoms": 0.25, "formation_energy_eV_per_atom": -2.343, "structure_is_from": "the Materials Project"}], "energy_above_that_mixture_meV_per_atom": 6}, "structure": {"cell": {"a": 9.5, "c": 7.491}, "sites": [["Ga", "9d", 0.4479, 0, 0], ["Cm", "3a", 0, 0, 0], ["B", "3b", 0, 0, 0.5], ["B", "9e", 0.555, 0, 0.5], ["O", "9e", 0.1456, 0, 0.5], ["O", "9e", 0.4094, 0, 0.5], ["O", "18f", 0.028, 0.8126, 0.187]], "relaxed_in": "r²SCAN", "before_relaxation": {"source": "a guess, made by putting other elements into another crystal's structure, with its cell estimated from like compounds, by learned potentials and a fit to DFT's volumes", "space_group": "R32", "cell": {"a": 9.471, "c": 7.543}, "sites": [["Ga", "9d", 0.4485, 0, 0], ["Cm", "3a", 0, 0, 0], ["B", "3b", 0, 0, 0.5], ["B", "9e", 0.5553, 0, 0.5], ["O", "9e", 0.1452, 0, 0.5], ["O", "9e", 0.4099, 0, 0.5], ["O", "18f", 0.0275, 0.8125, 0.1866]]}}, "notes_on_the_results": {"notes": ["The lowest orders that were compared lie within 1 meV per magnetic atom of each other, so in this method the crystal would order only below about 10 K, if at all, unless other pairs of spins couple more strongly.", "Through its 6 O, Ga shares edges with 2 Ga, and corners with 2 Cm and 6 B. Through its 6 O, Cm shares corners with 6 Ga and 6 B. Through its 3 O, B1 shares corners with 6 Ga. Through its 3 O, B2 shares corners with 4 Ga and 2 Cm.", "The formation energy is relative to α-Ga, antiferromagnetic distorted double hcp Cm, α-rhombohedral B and O₂ molecules.", "The relaxed crystal is itself among the listed phases, one built by analogy with a form of NdGa₃B₄O₁₂.", "The magnetic order is undecided, since the lowest states are too close to rank with confidence.", "The gap depends on the order: in r²SCAN and on the same k-points, another state, with opposed spins and no net moment, has a gap that is 0.09 eV wider.", "The band gap runs from the top of the valence bands at the zone-boundary point k = (0.5, 0.5, 0) in the majority spin to the bottom of the conduction bands at a point near k = (0, 0, 0.76) in the other. The least direct gap within one spin lies at a point near k = (1, 0, 0.04). Here k is in the reciprocal axes of the conventional cell."]}, "run_times": {"relaxation_and_ground_state": ["r²SCAN single point, 4 runs (spin-polarised): from 19 s (20 atoms, 4×4×4 k-mesh, light settings) to 66 s (20 atoms, 54 k-points) on 4 vCPUs, summing to 2.1 min.", "r²SCAN single point, 5 runs (spin-polarised): from 19 s (40 atoms, 32 k-points, light settings) to 1.9 min (40 atoms, 108 k-points) on 16 vCPUs (Intel Xeon), summing to 4.1 min.", "r²SCAN relaxation (20 atoms, 54 k-points, spin-polarised, 7 steps): 54 s on 16 vCPUs (Intel Xeon).", "r²SCAN single point with band energies, 3 runs (20 atoms, 6×6×6 k-mesh, spin-polarised): from 30 s (bands at 63 k-points) to 58 s (bands at 29 k-points) on 16 vCPUs, summing to 2.1 min.", "r²SCAN single point with band energies (20 atoms, 54 k-points, bands at 17 k-points, spin-polarised): 35 s on 4 vCPUs (AMD EPYC).", "r²SCAN+SOC single point with band energies, 2 runs (20 atoms, 54 k-points): 95 s (bands at 17 k-points) and 9.6 min (with a search for the band edges over many further k-points) on 16 vCPUs (Intel Xeon).", "Together these used 5.0 vCPU-hours."]}}